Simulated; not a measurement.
{"material": "amorphous SiO₂/largely crystalline HfO₂ with an oxide layer of P", "family": "dipole layers between amorphous silica and largely crystalline hafnia", "design": {"dopant": "P", "codopant": null, "share": 50}, "added_cations_1e14_per_cm2": {"P": 7.26}, "method": "Learned potentials made this structure. NEP89 quenched the two films, and PET-MAD relaxed them, and then, with every mass set to 25 u, melted the middle of the stack at 5000 K, held it at 3200 K for 4.5 ps, cooled it to 1400 K in 9 ps and then to 100 K, and relaxed it. r²SCAN at 500 eV (PAW, Γ point, dipole correction) then relaxed it for up to 12 steps, towards 0.12 eV/Å. Atoms tagged 0 stayed where the potentials put them, and those tagged 2 moved as one body. The undoped stacks' and crystalline oxides' values were calculated beforehand in the DFT code, with the same PAW files. A threshold shift is the vacuum step of a blank, which is the same stack with a layer of HfO₂, less this stack's. In trials with P alone, no chain of bonds joined the silica to the hafnia in 3 of 16 cells. The shift of such a cell is that of two separate faces with the oxide between them, and not of a bonded gate stack.", "check_against_measurements": "This method missed its check: for six elements, differences between mean shifts were 0.32 V off, where 0.25 was allowed and predicting no change gives 0.44. That supports a large change's direction, and not its size. The other quantities are unchecked. No measured shift was compared for P.", "limits": "There is no silicon channel, gate metal or fixed charge, and the layer was put at the interface by hand. The potentials have no explicit long-range electrostatics. PET-MAD's energies favour large dipoles more than r²SCAN's do, so it probably exaggerates differences between layers. The slab's free faces can set its gap. The melt's height is fixed by an assumed volume for each oxide, which the added thickness mostly repeats.", "note": "This is one small glass. Its step scatters from glass to glass by 0.6 to 1.2 V, depending on the layer, so only the mean of many is a prediction. A state's shares are as the DFT code divides it among the atoms, and another division would give other shares.", "zero_of_the_shifts": "The blank only adds HfO₂ to HfO₂, which should shift nothing, yet its vacuum step lies 0.26 ± 0.05 V from that of the stack with no layer, for an unknown cause. So the zero of these shifts is unsure by about that much, and those from the blank were mostly more negative than the measured ones.", "threshold_shift_of_all_cells_V": {"mean": -0.386, "standard_error": 0.126, "cells": 123, "mean_from_the_stack_with_no_layer": -0.117}, "r2SCAN": {"vacuum_step_hafnia_less_silica_eV": -0.55, "slab_gap_eV": 3.789, "highest_filled_state_shares": {"O": 0.96, "Si": 0.0, "Hf": 0.04, "P": 0.0}, "lowest_empty_state_shares": {"O": 0.43, "Si": 0.0, "Hf": 0.57, "P": 0.0}, "threshold_shift_V": -0.366, "largest_force_left_eV_per_angstrom": 0.09, "dopants": {"P": {"effective_coordination_number": 3.89, "oxygen_bond_angstrom": 1.534, "share_of_its_oxygens_on_Si": 0.13, "share_of_its_oxygens_on_Hf": 0.77}}, "Si_O_Si_bridges": 45, "oxygens_on_one_Si": 6, "O_O_bonds": 0}, "structure_from_the_learned_potentials": {"cell_angstrom": [10.5, 10.5, 31.0], "elements": "O O O O O O O O O O Si O O Si O Si O Si Si Si O O Si O Si Si O O O O O O O O O Si Si Si Si O O O O Si Si Si Si O O O O O O Si O Si Si Si O Si Si O O O Si O O O O O O O O O Hf O O Hf O O O O Hf Hf O Hf Hf O O O O O O O Hf Hf Hf O O O Hf O O O O Hf O O O O O Hf Hf O O O O Hf O O O Hf Hf O O Hf Hf O O O Hf O Hf O O Hf Hf O Hf O Hf O O O O P O P O P O O O O P O O P P O O O P O P O O O O O O O", "tags": "1111110101100110011011001100011111101000000011001010110101000101010000002122121222221111211211111221122111122212122222112121221122222111112122111111111111111111111111111111", "positions_angstrom": [[1.486, 4.92, 11.565], [5.334, 7.068, 14.06], [9.476, 10.3, 11.071], [1.419, 0.361, 10.108], [9.644, 4.094, 10.802], [2.854, 6.587, 12.896], [4.453, 9.65, 7.062], [0.067, 0.302, 13.423], [8.537, 1.467, 6.613], [9.135, 6.649, 11.234], [3.022, 5.193, 11.961], [7.376, 3.233, 5.3], [0.946, 4.693, 7.302], [3.67, 2.163, 12.638], [5.891, 0.083, 10.873], [6.876, 3.673, 9.224], [5.668, 2.308, 6.825], [6.061, 0.263, 12.48], [1.775, 1.899, 10.44], [7.638, 4.477, 6.341], [7.363, 4.848, 10.218], [6.974, 2.132, 9.719], [7.037, 1.801, 6.085], [3.736, 7.984, 9.121], [1.568, 0.016, 13.946], [10.419, 10.295, 9.791], [4.227, 7.091, 6.714], [0.634, 2.072, 6.894], [2.06, 8.692, 7.195], [9.43, 8.651, 13.03], [3.557, 3.844, 12.792], [3.827, 5.562, 10.586], [7.636, 0.101, 12.888], [0.807, 2.369, 11.667], [8.524, 6.357, 13.813], [10.15, 5.696, 7.326], [8.578, 7.362, 12.583], [1.544, 3.213, 7.631], [5.978, 0.838, 9.472], [6.539, 0.26, 5.708], [0.088, 8.867, 9.028], [5.784, 6.479, 8.691], [7.687, 3.846, 7.839], [4.573, 2.698, 7.951], [5.615, 7.955, 12.742], [4.641, 6.861, 9.901], [0.469, 8.68, 7.446], [9.09, 5.178, 6.2], [4.963, 7.597, 11.296], [5.279, 3.87, 8.866], [5.264, 9.505, 13.134], [10.352, 9.984, 6.67], [3.256, 1.958, 11.082], [9.217, 10.21, 12.658], [9.738, 0.863, 8.8], [0.305, 3.875, 11.85], [5.798, 6.813, 7.083], [8.896, 5.404, 10.252], [4.536, 1.378, 8.907], [9.944, 0.983, 7.2], [3.575, 8.362, 7.532], [7.134, 7.905, 12.248], [6.461, 5.6, 6.254], [2.639, 1.189, 13.539], [6.073, 9.755, 6.925], [5.195, 1.622, 12.888], [9.519, 5.755, 8.819], [6.605, 8.215, 6.773], [3.15, 3.108, 7.29], [6.627, 10.364, 8.341], [1.504, 2.949, 9.219], [10.481, 7.232, 6.928], [4.818, 1.447, 23.882], [0.724, 7.024, 14.191], [1.316, 8.168, 25.272], [1.313, 9.422, 23.689], [7.503, 6.224, 18.969], [6.564, 5.583, 24.172], [3.19, 3.524, 18.638], [1.318, 6.696, 23.884], [6.564, 4.209, 25.642], [8.312, 9.424, 23.689], [10.065, 5.585, 24.172], [4.817, 2.916, 25.274], [2.431, 5.877, 19.059], [1.895, 2.658, 21.884], [10.105, 8.247, 19.066], [10.104, 5.736, 22.034], [8.315, 6.699, 23.882], [8.587, 1.722, 20.984], [4.138, 9.732, 20.18], [1.318, 4.17, 23.692], [6.516, 0.17, 22.026], [4.093, 5.429, 17.205], [4.796, 6.94, 16.012], [1.254, 9.904, 21.331], [1.448, 2.492, 18.701], [3.067, 1.769, 25.7], [3.065, 4.21, 25.65], [2.674, 0.234, 17.758], [8.39, 10.091, 21.312], [10.06, 1.77, 25.699], [3.067, 7.02, 25.7], [1.31, 8.027, 20.678], [10.148, 0.156, 22.194], [9.813, 5.873, 15.167], [1.502, 1.31, 20.37], [6.565, 9.46, 25.647], [8.316, 1.452, 23.873], [4.815, 6.698, 23.88], [4.565, 8.435, 17.224], [10.063, 0.334, 24.173], [4.768, 0.787, 21.331], [6.564, 7.018, 25.699], [10.065, 7.02, 25.698], [4.821, 9.423, 23.687], [4.812, 4.171, 23.691], [3.065, 0.334, 24.172], [10.156, 9.959, 19.96], [10.14, 6.323, 19.594], [1.314, 1.447, 23.889], [4.439, 10.021, 18.276], [4.817, 8.168, 25.272], [0.37, 0.885, 17.668], [3.066, 9.461, 25.641], [8.315, 2.918, 25.268], [1.252, 5.945, 20.819], [8.541, 8.13, 20.833], [8.315, 4.176, 23.686], [6.57, 1.767, 25.696], [8.314, 8.168, 25.273], [10.064, 4.212, 25.643], [6.568, 0.331, 24.171], [2.892, 0.466, 22.14], [2.078, 2.616, 16.571], [8.397, 6.1, 20.929], [4.917, 4.545, 21.532], [5.229, 1.32, 19.368], [1.315, 2.92, 25.276], [0.903, 8.911, 17.553], [3.066, 5.582, 24.176], [10.06, 9.461, 25.644], [8.61, 2.237, 13.467], [3.038, 5.371, 21.952], [7.332, 10.432, 19.49], [7.863, 6.914, 17.667], [9.117, 6.304, 16.948], [7.732, 2.826, 20.459], [1.158, 3.795, 20.454], [1.294, 10.326, 17.128], [10.283, 4.137, 13.389], [2.93, 7.438, 15.246], [8.441, 4.124, 20.327], [6.726, 6.861, 16.655], [0.825, 3.378, 16.256], [0.003, 2.462, 15.218], [6.575, 5.631, 21.929], [3.603, 5.008, 18.604], [6.646, 1.037, 18.719], [3.81, 2.733, 21.49], [2.101, 8.989, 13.443], [0.997, 4.753, 15.643], [9.374, 3.147, 14.291], [7.413, 2.389, 18.866], [2.14, 7.493, 13.965], [6.344, 2.917, 21.13], [4.764, 5.135, 19.616], [0.081, 3.527, 17.615], [8.382, 8.338, 17.973], [8.727, 4.127, 15.255], [1.499, 10.34, 15.588], [6.177, 0.52, 17.371]]}, "structure_after_r2SCAN": {"cell_angstrom": [10.5, 10.5, 31.0], "elements": "O O O O O O O O O O Si O O Si O Si O Si Si Si O O Si O Si Si O O O O O O O O O Si Si Si Si O O O O Si Si Si Si O O O O O O Si O Si Si Si O Si Si O O O Si O O O O O O O O O Hf O O Hf O O O O Hf Hf O Hf Hf O O O O O O O Hf Hf Hf O O O Hf O O O O Hf O O O O O Hf Hf O O O O Hf O O O Hf Hf O O Hf Hf O O O Hf O Hf O O Hf Hf O Hf O Hf O O O O P O P O P O O O O P O O P P O O O P O P O O O O O O O", "tags": "1111110101100110011011001100011111101000000011001010110101000101010000002122121222221111211211111221122111122212122222112121221122222111112122111111111111111111111111111111", "positions_angstrom": [[1.561, 4.888, 11.738], [5.678, 7.074, 13.98], [9.686, 10.317, 11.108], [1.526, 0.378, 9.995], [9.752, 4.065, 10.806], [3.059, 6.584, 12.946], [4.453, 9.65, 7.062], [0.32, 0.238, 13.431], [8.537, 1.467, 6.613], [9.31, 6.599, 11.239], [3.124, 5.204, 12.007], [7.376, 3.233, 5.3], [0.946, 4.693, 7.302], [3.854, 2.204, 12.562], [5.948, 0.048, 10.851], [6.876, 3.673, 9.224], [5.668, 2.308, 6.825], [6.24, 0.289, 12.434], [1.863, 1.9, 10.414], [7.638, 4.477, 6.341], [7.431, 4.812, 10.237], [6.968, 2.134, 9.722], [7.037, 1.801, 6.085], [3.736, 7.984, 9.121], [1.849, 0.028, 13.899], [10.506, 10.316, 9.762], [4.227, 7.091, 6.714], [0.634, 2.072, 6.894], [2.06, 8.692, 7.195], [9.556, 8.654, 13.055], [3.753, 3.862, 12.756], [3.84, 5.606, 10.592], [7.827, 0.176, 12.771], [0.893, 2.313, 11.659], [8.747, 6.342, 13.796], [10.15, 5.696, 7.326], [8.748, 7.353, 12.563], [1.544, 3.213, 7.631], [5.978, 0.838, 9.472], [6.539, 0.26, 5.708], [0.088, 8.867, 9.028], [5.784, 6.479, 8.691], [7.687, 3.846, 7.839], [4.573, 2.698, 7.951], [5.835, 7.98, 12.659], [4.664, 6.882, 9.901], [0.469, 8.68, 7.446], [9.09, 5.178, 6.2], [5.083, 7.627, 11.266], [5.279, 3.87, 8.866], [5.509, 9.514, 13.134], [10.352, 9.984, 6.67], [3.352, 2.031, 11.024], [9.416, 10.222, 12.689], [9.738, 0.863, 8.8], [0.379, 3.809, 11.89], [5.798, 6.813, 7.083], [8.971, 5.365, 10.27], [4.536, 1.378, 8.907], [9.944, 0.983, 7.2], [3.575, 8.362, 7.532], [7.332, 7.898, 12.11], [6.461, 5.6, 6.254], [2.853, 1.219, 13.431], [6.073, 9.755, 6.925], [5.38, 1.659, 12.797], [9.519, 5.755, 8.819], [6.605, 8.215, 6.773], [3.15, 3.108, 7.29], [6.627, 10.364, 8.341], [1.504, 2.949, 9.219], [10.481, 7.232, 6.928], [5.791, 1.643, 23.707], [1.023, 7.173, 14.313], [2.289, 8.364, 25.096], [2.286, 9.618, 23.513], [8.228, 6.545, 18.944], [7.538, 5.779, 23.996], [4.055, 3.589, 18.424], [2.291, 6.892, 23.709], [7.537, 4.405, 25.466], [9.285, 9.62, 23.514], [11.038, 5.781, 23.996], [5.791, 3.112, 25.098], [3.314, 5.955, 18.906], [2.809, 2.772, 21.71], [10.853, 8.395, 18.958], [11.031, 5.914, 21.872], [9.288, 6.895, 23.706], [9.535, 1.952, 20.771], [4.854, 10.01, 19.972], [2.292, 4.367, 23.516], [7.462, 0.374, 21.837], [4.888, 5.52, 17.02], [5.334, 7.154, 15.951], [2.225, 10.056, 21.131], [2.247, 2.684, 18.549], [4.04, 1.965, 25.524], [4.038, 4.406, 25.475], [3.398, 0.538, 17.523], [9.368, 10.332, 21.161], [11.034, 1.966, 25.524], [4.041, 7.216, 25.524], [2.24, 8.163, 20.567], [11.145, 0.407, 22.019], [10.136, 5.838, 15.055], [2.45, 1.472, 20.163], [7.538, 9.656, 25.472], [9.289, 1.648, 23.698], [5.789, 6.895, 23.705], [5.096, 8.736, 17.049], [11.036, 0.53, 23.997], [5.69, 0.991, 21.18], [7.537, 7.214, 25.523], [11.039, 7.216, 25.522], [5.795, 9.619, 23.511], [5.786, 4.367, 23.515], [4.038, 0.53, 23.996], [11.089, 10.114, 19.841], [11.033, 6.482, 19.43], [2.288, 1.643, 23.713], [5.176, 10.334, 18.076], [5.79, 8.364, 25.096], [1.07, 1.086, 17.642], [4.039, 9.657, 25.465], [9.289, 3.114, 25.092], [2.174, 6.124, 20.665], [9.47, 8.324, 20.68], [9.289, 4.372, 23.51], [7.543, 1.963, 25.521], [9.288, 8.364, 25.097], [11.037, 4.408, 25.468], [7.541, 0.527, 23.996], [3.816, 0.687, 21.981], [2.73, 2.841, 16.346], [9.3, 6.274, 20.814], [5.841, 4.73, 21.357], [6.17, 1.465, 19.234], [2.289, 3.116, 25.101], [1.719, 9.112, 17.547], [4.04, 5.778, 24.001], [11.034, 9.657, 25.469], [8.822, 1.938, 14.084], [4.001, 5.589, 21.768], [8.305, 10.599, 19.312], [8.496, 7.164, 17.59], [9.618, 6.395, 16.827], [8.643, 3.023, 20.22], [2.053, 3.94, 20.312], [1.976, 10.53, 17.066], [10.27, 3.965, 13.405], [3.346, 7.503, 15.256], [9.318, 4.341, 20.059], [7.274, 7.193, 16.675], [1.416, 3.521, 16.127], [0.497, 2.495, 15.282], [7.503, 5.814, 21.774], [4.464, 5.072, 18.434], [7.562, 1.159, 18.545], [4.732, 2.919, 21.333], [2.429, 9.014, 13.433], [1.432, 4.81, 15.335], [9.657, 3.013, 14.575], [8.31, 2.536, 18.655], [2.462, 7.548, 14.038], [7.277, 3.11, 20.933], [5.655, 5.186, 19.403], [0.822, 3.757, 17.537], [9.18, 8.537, 17.783], [9.12, 4.086, 15.502], [1.949, 10.472, 15.525], [7.036, 0.656, 17.213]]}, "run_times": ["melt and quench of 2 cells with the learned potential PET-MAD, 64 runs (172 atoms): 2,562 to 6,478 s each on 4 vCPUs (AMD EPYC, Intel Xeon).", "r²SCAN relaxation, 127 runs (172 atoms): 106 to 929 s each on 16 vCPUs (AMD EPYC, Intel Xeon).", "HSE06 single point, 4 runs (172 atoms): 365 to 768 s each on 16 vCPUs (AMD EPYC, Intel Xeon)."]}